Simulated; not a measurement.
{"material": "amorphous Ti₆₁Ta₂₈Nb₆Ba₅ oxide", "family": "optical oxide films and glasses", "design": {"base": "Ti", "second": "Ta", "second_percent": 28, "third": "Ba", "third_percent": 5, "fourth": "Nb", "fourth_percent": 6}, "nominal_atomic_percent": {"Ba": 1.6, "Nb": 1.92, "O": 67.95, "Ta": 8.97, "Ti": 19.55}, "method": "One cell of this glass, which learned potentials quenched from the melt and DFT then relaxed. One cell's values scatter about the glass's. Springs kept the hot anions from pairing. So fast a quench leaves more disorder than a real glass has, and the composition may really crystallise or unmix. VASP then calculated the cells in r²SCAN+rVV10 at one k-point, without spin. A cell counts as relaxed if no force is over 0.15 eV/Å. A learned potential proposes how the ions follow a strain or a field, and directions in which it slides are pinned. That can leave one cell's modulus a fifth too high. The moduli are Voigt's averages, an upper bound. Neighbours are counted within 1.32 times the cation's usual distance to its three nearest anions, and their means are over the cations. The mean bond length averages each kind of bond's median. The formation energy is from the elements' crystals and molecules, whose runs had their own cutoff and k-meshes, with no correction. The electrons' responses are plain r²SCAN's. The spectrum is of independent electrons on a finer mesh, with the empty bands raised by HSE06's shift. Tauc's line is fitted where α is 30,000 to 200,000 per cm, and no gap is given where it ends well below the cells' lowest transitions. The index is at 633 nm, from ε∞ in a finite field, with that spectrum's dispersion.", "check_against_measurements": {"summary": "Against measurements on dense films and bulk glasses of oxides and oxynitrides, this method's mean error, and its root-mean-square error in a change, were: density 1% low and 5% (45 cases); Young's modulus 18% low and 21% (29 cases); index 1% high and 3% (34 cases); dielectric constant κ 3% low and 37% (76 cases); Tauc gap 13% low and 23% (31 cases, and 1 with no value). Over amorphous materials of all sorts, they were 1% high and 2% for 50 bond lengths, and 1% high and 13% for 53 coordination numbers. No formation energy or thermal conductivity was compared.", "properties": {"density": {"bar": "met", "least_change_taken_as_resolved": "12%"}, "Young's modulus": {"bar": "missed, with an error in a change of 21% (23% among films), against a bar of 11% and 64% for predicting no change", "least_change_taken_as_resolved": "26%"}, "refractive index": {"bar": "missed, with an error in a change of 4.1% among films, against a bar of 3.5% and 19% for predicting no change", "least_change_taken_as_resolved": "7%"}, "dielectric constant κ": {"bar": "missed, with an error in a change of 37% (45% among films), against a bar of 15% and 90% for predicting no change", "least_change_taken_as_resolved": "57%"}, "Tauc gap": {"bar": "missed, with an error in a change of 23%, against a bar of 9% and 39% for predicting no change", "least_change_taken_as_resolved": "26%"}, "mean bond length": {"bar": "missed, with an error in a change of 2.7% among films, against a bar of 2% and 22% for predicting no change", "least_change_taken_as_resolved": "4%"}, "mean coordination number": {"bar": "missed, with an error in a change of 13% (15% among films), against a bar of 10% and 69% for predicting no change", "least_change_taken_as_resolved": "17%"}}}, "atoms_in_the_cell": {"Ba": 2, "Nb": 2, "O": 65, "Ta": 8, "Ti": 19}, "density_g_per_cm3": 5.384, "youngs_modulus_gpa": 97.456, "mean_coordination": 6.0, "mean_bond_length_angstrom": 2.058, "formation_energy_ev_per_atom": -3.204, "static_dielectric_constant": 26.893, "refractive_index": 2.295, "tauc_gap_ev": 4.098, "bulk_modulus_gpa": 86.032, "shear_modulus_gpa": 37.163, "electronic_dielectric_constant": 4.992, "hse06_gap_between_levels_at_gamma_ev": 4.057, "failures": [], "structure_from_the_learned_potential": {"cubic_cell_side_angstrom": 10.592, "positions_angstrom": {"Ba": [[1.112, 4.217, 8.987], [8.606, 10.565, 4.374]], "Nb": [[2.643, 6.597, 5.03], [8.077, 5.956, 8.263]], "O": [[5.985, 0.829, 5.021], [10.373, 3.478, 1.195], [8.73, 2.182, 9.654], [10.57, 3.787, 6.295], [3.16, 9.842, 9.228], [4.033, 4.481, 8.376], [9.171, 8.088, 3.462], [0.076, 0.851, 10.437], [2.171, 4.718, 1.84], [4.588, 6.301, 5.51], [4.588, 0.714, 7.579], [0.423, 3.043, 3.794], [0.768, 0.793, 4.884], [10.286, 1.067, 2.404], [1.501, 5.26, 4.292], [5.189, 4.819, 2.962], [2.527, 1.796, 1.721], [4.72, 9.531, 3.084], [6.777, 8.695, 1.281], [7.61, 3.418, 3.889], [2.842, 4.799, 6.163], [5.11, 6.442, 0.659], [7.15, 6.279, 4.556], [3.525, 0.489, 4.969], [7.712, 3.329, 1.089], [0.969, 8.459, 9.368], [2.854, 6.109, 10.127], [5.047, 8.758, 6.613], [5.945, 5.987, 7.524], [1.81, 7.262, 6.608], [7.594, 5.968, 1.82], [7.802, 0.82, 1.668], [8.904, 4.627, 9.187], [4.448, 3.862, 0.6], [5.235, 2.211, 2.706], [2.008, 10.122, 7.011], [7.81, 7.461, 9.58], [3.305, 8.592, 4.851], [6.581, 5.206, 9.755], [1.281, 7.881, 3.949], [2.145, 2.398, 6.993], [9.929, 6.669, 7.867], [9.659, 9.44, 8.198], [5.132, 3.13, 5.771], [7.691, 7.836, 7.09], [6.04, 1.837, 10.265], [6.519, 3.072, 7.945], [1.895, 10.083, 3.09], [8.284, 10.186, 10.032], [8.142, 4.994, 6.563], [6.602, 8.798, 4.713], [3.88, 8.65, 0.93], [2.963, 1.929, 9.599], [10.264, 6.248, 1.997], [8.193, 2.202, 6.006], [3.472, 6.769, 3.059], [10.541, 8.978, 5.85], [1.702, 7.924, 1.29], [7.305, 0.092, 7.271], [2.787, 2.719, 4.179], [9.549, 5.087, 4.047], [4.784, 0.284, 0.936], [6.089, 9.604, 9.362], [9.973, 9.046, 1.111], [4.29, 7.617, 8.887]], "Ta": [[9.346, 1.894, 0.911], [3.994, 2.0, 0.587], [6.576, 10.433, 0.575], [0.513, 4.596, 2.644], [7.191, 3.256, 9.717], [6.309, 7.341, 5.853], [1.601, 9.705, 5.178], [2.734, 8.062, 10.182]], "Ti": [[3.982, 5.372, 1.8], [8.509, 6.437, 3.358], [4.698, 5.847, 9.371], [4.931, 9.779, 4.819], [6.874, 7.001, 0.574], [10.164, 9.762, 10.083], [1.344, 1.344, 3.133], [7.83, 9.352, 8.341], [4.669, 9.474, 8.263], [4.674, 4.685, 6.671], [6.599, 1.703, 6.653], [2.837, 0.995, 7.921], [0.326, 8.112, 7.481], [1.602, 3.458, 5.479], [6.539, 3.583, 2.566], [3.154, 8.611, 2.656], [4.455, 2.003, 4.395], [8.917, 3.87, 5.443], [0.181, 7.971, 2.362]]}}, "structure_relaxed_by_dft": {"cubic_cell_side_angstrom": 10.596, "positions_angstrom": {"Ba": [[1.088, 4.206, 8.97], [8.62, 10.563, 4.38]], "Nb": [[2.633, 6.617, 5.027], [8.069, 5.95, 8.246]], "O": [[5.999, 0.842, 5.013], [10.366, 3.466, 1.209], [8.769, 2.192, 9.681], [10.581, 3.791, 6.287], [3.163, 9.831, 9.253], [4.041, 4.476, 8.386], [9.169, 8.08, 3.485], [0.067, 0.786, 10.495], [2.189, 4.704, 1.846], [4.568, 6.301, 5.492], [4.603, 0.72, 7.604], [0.427, 3.046, 3.807], [0.798, 0.806, 4.902], [10.28, 1.066, 2.441], [1.504, 5.265, 4.286], [5.189, 4.815, 2.984], [2.524, 1.825, 1.723], [4.72, 9.601, 3.062], [6.791, 8.709, 1.285], [7.592, 3.42, 3.88], [2.816, 4.831, 6.189], [5.149, 6.413, 0.663], [7.139, 6.272, 4.553], [3.542, 0.493, 5.014], [7.718, 3.324, 1.104], [0.954, 8.429, 9.367], [2.858, 6.125, 10.159], [5.049, 8.764, 6.598], [5.956, 5.977, 7.486], [1.824, 7.306, 6.601], [7.641, 5.986, 1.788], [7.783, 0.815, 1.686], [8.9, 4.616, 9.18], [4.485, 3.879, 0.603], [5.202, 2.195, 2.696], [2.05, 10.141, 7.028], [7.819, 7.473, 9.57], [3.325, 8.603, 4.82], [6.589, 5.202, 9.727], [1.275, 7.899, 3.953], [2.169, 2.414, 6.984], [9.919, 6.663, 7.864], [9.647, 9.424, 8.218], [5.135, 3.132, 5.8], [7.684, 7.832, 7.08], [6.051, 1.837, 10.303], [6.56, 3.019, 7.976], [1.942, 10.122, 3.121], [8.26, 10.214, 10.022], [8.166, 4.974, 6.556], [6.598, 8.801, 4.691], [3.947, 8.563, 0.931], [2.97, 1.948, 9.604], [10.333, 6.271, 1.988], [8.208, 2.197, 5.997], [3.453, 6.784, 3.04], [10.558, 9.009, 5.863], [1.684, 8.117, 1.287], [7.301, 0.079, 7.264], [2.785, 2.703, 4.193], [9.549, 5.073, 4.019], [4.735, 0.259, 0.886], [6.07, 9.593, 9.359], [9.861, 8.986, 1.105], [4.314, 7.607, 8.887]], "Ta": [[9.343, 1.863, 0.939], [4.008, 2.006, 0.59], [6.558, 10.45, 0.563], [0.515, 4.589, 2.633], [7.224, 3.272, 9.74], [6.291, 7.341, 5.85], [1.634, 9.725, 5.192], [2.736, 8.077, 10.196]], "Ti": [[3.99, 5.381, 1.807], [8.493, 6.428, 3.363], [4.689, 5.845, 9.391], [4.952, 9.79, 4.801], [6.891, 7.035, 0.566], [10.148, 9.72, 10.107], [1.361, 1.358, 3.142], [7.813, 9.341, 8.347], [4.65, 9.472, 8.255], [4.64, 4.691, 6.668], [6.613, 1.698, 6.659], [2.85, 1.027, 7.924], [0.302, 8.119, 7.484], [1.603, 3.482, 5.468], [6.509, 3.561, 2.558], [3.166, 8.632, 2.635], [4.462, 2.0, 4.414], [8.93, 3.848, 5.428], [0.15, 7.987, 2.378]]}}, "run_times": ["melt and quench on the learned potential PET-MAD-S 1.6 (with VASP's single points, to correct its pressure), 6 runs (96 to 101 atoms): 7,878 to 14,423 s each on 4 vCPUs (AMD EPYC).", "r²SCAN+rVV10 relaxation in VASP, 6 runs (96 to 101 atoms): 752 to 3,293 s each on 16 vCPUs (AMD EPYC, Intel Xeon).", "r²SCAN response to a field in VASP, 4 runs (96 to 101 atoms): 1,645 to 3,987 s each on 16 vCPUs (AMD EPYC, Intel Xeon).", "r²SCAN+rVV10 force constants in VASP, 4 runs (96 to 101 atoms): 607 to 1,982 s each on 16 vCPUs (AMD EPYC, Intel Xeon).", "r²SCAN+rVV10 elastic constants in VASP, 6 runs (96 to 101 atoms): 1,092 to 4,183 s each on 16 vCPUs (AMD EPYC, Intel Xeon).", "HSE06 levels in VASP, 4 runs (96 to 101 atoms): 340 to 392 s each on 16 vCPUs (AMD EPYC, Intel Xeon).", "r²SCAN optical spectrum in VASP, 4 runs (96 to 101 atoms): 972 to 1,269 s each on 16 vCPUs (AMD EPYC)."]}